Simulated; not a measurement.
{"material": "amorphous Si₇₈C₂₂ at 2.225 g/cm³", "family": "covalent amorphous films", "design": {"base": "Si", "second": "C", "second_percent": 22, "third": null, "third_percent": 0, "fourth": null, "fourth_percent": 0, "packing": 92}, "nominal_atomic_percent": {"C": 22.0, "Si": 78.0}, "method": "One cell of this glass, which learned potentials quenched from the melt and DFT then relaxed. One cell's values scatter about the glass's. Springs hindered gas molecules from forming while it was hot, and where there is Si they also hinder any O from bonding to C or H. The density is an input. So fast a quench leaves far more dangling bonds than a real film has, and the composition may really crystallise or unmix. VASP then calculated the cells in r²SCAN+rVV10 at one k-point, without spin. A cell counts as relaxed if no force is over 0.15 eV/Å. A learned potential proposes how the ions follow a strain or a field, and directions in which it slides are pinned. That can leave one cell's modulus a fifth too high. The moduli are Voigt's averages, an upper bound. Neighbours are counted within 0.4 Å of the sum of their covalent radii but not across four-membered rings, and their means are over the atoms other than hydrogen. The mean bond length averages each kind of bond's median, and leaves out bonds to hydrogen. The formation energy is from the elements' crystals and molecules, whose runs had their own cutoff and k-meshes, with no correction. The electrons' responses are plain r²SCAN's. The spectrum is of independent electrons on a finer mesh, with the empty bands raised by HSE06's shift. The index is at 633 nm, from ε∞ in a finite field, with that spectrum's dispersion. A defect's absorption can pull a cell's index below √ε∞.", "check_against_measurements": {"summary": "Against measurements on deposited films, at their measured densities, this method's mean error, and its root-mean-square error in a change, were: Young's modulus 15% high and 31% (9 cases, and 4 with no value); index 31% high and 76% (10 cases, and 7 with no value); dielectric constant κ 4% low and 23% (13 cases, and 1 with no value). Over amorphous materials of all sorts, they were 1% high and 2% for 50 bond lengths, and 1% high and 13% for 53 coordination numbers. The index did no better than predicting no change. No formation energy or thermal conductivity was compared.", "properties": {"Young's modulus": {"bar": "missed, with an error in a change of 31%, against a bar of 22% and 143% for predicting no change", "least_change_taken_as_resolved": "37%"}, "dielectric constant κ": {"bar": "missed, with an error in a change of 23%, against a bar of 15% and 40% for predicting no change", "least_change_taken_as_resolved": "27%"}, "mean bond length": {"bar": "missed, with an error in a change of 2.7% among films, against a bar of 2% and 22% for predicting no change", "least_change_taken_as_resolved": "4%"}, "mean coordination number": {"bar": "missed, with an error in a change of 13% (15% among films), against a bar of 10% and 69% for predicting no change", "least_change_taken_as_resolved": "17%"}}, "failed": {"refractive index": "an error in a change of 76%, against a bar of 3.5% and 18% for predicting no change"}}, "atoms_in_the_cell": {"C": 22, "Si": 78}, "density_g_per_cm3": 2.225, "youngs_modulus_gpa": 115.557, "mean_coordination": 3.8, "mean_bond_length_angstrom": 2.186, "formation_energy_ev_per_atom": 0.316, "pressure_gpa": -6.425, "bulk_modulus_gpa": 53.953, "shear_modulus_gpa": 50.548, "hse06_gap_between_levels_at_gamma_ev": 0.47, "failures": ["It gave no response to a field. Its gap in r²SCAN is under 0.25 eV, which is too narrow for a finite field."], "structure_from_the_learned_potential": {"cubic_cell_side_angstrom": 12.236, "positions_angstrom": {"C": [[3.712, 7.26, 0.758], [5.409, 3.235, 3.932], [6.817, 8.929, 5.978], [5.482, 8.859, 3.009], [4.739, 6.553, 10.141], [3.521, 4.97, 2.793], [9.514, 10.046, 4.696], [1.349, 5.329, 0.559], [8.194, 7.506, 3.71], [5.032, 3.511, 9.14], [6.246, 8.371, 12.114], [4.394, 4.389, 12.213], [10.662, 8.927, 2.451], [11.641, 5.922, 10.314], [2.334, 4.776, 9.87], [1.783, 7.762, 10.707], [6.986, 11.548, 4.483], [7.349, 5.358, 11.517], [7.934, 10.21, 1.868], [6.218, 5.949, 1.993], [5.274, 6.482, 4.936], [6.912, 1.749, 10.909]], "Si": [[2.258, 5.337, 4.131], [6.493, 6.949, 10.799], [1.955, 11.81, 9.309], [5.454, 2.295, 5.69], [0.139, 4.119, 3.46], [3.703, 3.083, 2.986], [7.971, 6.702, 2.028], [0.255, 3.732, 1.006], [3.909, 1.98, 9.38], [3.235, 5.457, 1.009], [0.986, 8.713, 12.216], [11.978, 3.059, 8.569], [4.376, 6.752, 8.283], [3.631, 7.771, 11.149], [8.927, 11.862, 1.658], [5.32, 9.879, 6.909], [10.71, 4.574, 5.254], [11.376, 7.718, 1.222], [6.82, 2.833, 9.383], [2.528, 5.147, 7.98], [1.896, 2.821, 4.515], [0.831, 6.421, 2.051], [5.357, 11.972, 5.48], [4.637, 3.932, 7.332], [2.059, 0.588, 5.694], [5.263, 5.201, 3.511], [5.181, 1.247, 11.298], [8.043, 0.786, 3.719], [3.662, 9.115, 3.575], [2.434, 8.208, 1.751], [1.774, 2.972, 9.933], [4.851, 0.04, 2.249], [4.252, 11.577, 0.053], [5.416, 7.648, 1.433], [7.742, 7.485, 6.909], [8.18, 4.681, 9.93], [3.287, 8.472, 7.243], [4.188, 4.76, 10.374], [11.1, 10.793, 2.114], [5.883, 5.907, 6.668], [6.169, 4.619, 0.616], [1.986, 12.118, 11.649], [12.231, 11.816, 6.536], [10.47, 6.886, 11.48], [7.39, 1.865, 7.158], [6.332, 10.143, 9.037], [11.84, 6.645, 8.554], [11.072, 8.612, 4.406], [9.58, 0.239, 9.396], [5.119, 9.636, 11.161], [0.083, 10.848, 12.218], [6.372, 10.581, 2.857], [9.385, 8.836, 10.801], [6.42, 7.942, 4.404], [11.165, 10.924, 4.602], [9.375, 2.18, 5.803], [10.628, 4.294, 10.12], [1.702, 2.177, 12.156], [7.746, 8.215, 9.205], [1.333, 8.278, 8.845], [0.17, 4.862, 7.096], [7.973, 10.458, 5.702], [0.285, 10.407, 8.562], [3.394, 0.377, 7.718], [1.204, 5.911, 10.933], [3.931, 2.651, 0.545], [10.843, 1.256, 7.546], [7.818, 11.758, 7.905], [8.964, 5.429, 0.299], [3.488, 11.519, 4.115], [8.597, 1.26, 11.521], [3.48, 7.267, 5.15], [9.426, 6.921, 5.117], [6.317, 2.22, 2.592], [7.923, 8.825, 0.552], [8.95, 9.184, 3.125], [10.149, 3.349, 12.221], [10.86, 10.675, 10.274]]}}, "structure_relaxed_by_dft": {"cubic_cell_side_angstrom": 12.236, "positions_angstrom": {"C": [[3.728, 7.282, 0.718], [5.373, 3.232, 3.953], [6.784, 8.931, 5.966], [5.491, 8.855, 2.981], [4.751, 6.568, 10.097], [3.47, 4.989, 2.793], [9.526, 10.0, 4.716], [1.37, 5.377, 0.554], [8.18, 7.502, 3.719], [5.04, 3.509, 9.141], [6.264, 8.37, 12.102], [4.399, 4.403, 12.201], [10.679, 8.953, 2.45], [11.641, 5.916, 10.335], [2.343, 4.8, 9.864], [1.78, 7.782, 10.677], [7.006, 11.539, 4.462], [7.37, 5.358, 11.539], [7.953, 10.201, 1.853], [6.207, 5.944, 1.992], [5.226, 6.505, 4.923], [6.899, 1.697, 10.904]], "Si": [[2.057, 5.667, 3.838], [6.508, 6.953, 10.789], [1.924, 11.798, 9.329], [5.455, 2.287, 5.713], [0.27, 3.952, 3.661], [3.673, 3.111, 3.016], [7.97, 6.683, 2.05], [0.296, 3.774, 1.089], [3.903, 1.992, 9.426], [3.247, 5.48, 0.99], [0.993, 8.762, 12.16], [12.038, 3.041, 8.618], [4.35, 6.769, 8.238], [3.644, 7.781, 11.103], [8.921, 11.868, 1.616], [5.296, 9.87, 6.911], [10.753, 4.511, 5.336], [11.371, 7.778, 1.193], [6.82, 2.799, 9.376], [2.559, 5.11, 7.945], [1.838, 2.334, 4.317], [0.895, 6.601, 1.958], [5.402, 11.985, 5.472], [4.65, 3.907, 7.317], [2.084, 0.406, 5.735], [5.221, 5.221, 3.512], [5.153, 1.259, 11.336], [8.026, 0.792, 3.677], [3.667, 9.147, 3.539], [2.506, 8.364, 1.638], [1.799, 3.001, 9.97], [4.881, 0.02, 2.237], [4.238, 11.561, 0.065], [5.42, 7.642, 1.415], [7.722, 7.486, 6.902], [8.255, 4.565, 10.011], [3.263, 8.505, 7.199], [4.196, 4.779, 10.361], [11.093, 10.833, 2.119], [5.863, 5.905, 6.643], [6.157, 4.638, 0.602], [1.976, 12.139, 11.68], [12.211, 11.764, 6.587], [10.471, 6.866, 11.485], [7.38, 1.855, 7.168], [6.314, 10.138, 9.034], [11.656, 6.709, 8.542], [11.075, 8.634, 4.425], [9.578, 0.226, 9.413], [5.132, 9.642, 11.157], [0.06, 10.888, 12.219], [6.389, 10.565, 2.836], [9.404, 8.814, 10.793], [6.4, 7.947, 4.389], [11.126, 10.971, 4.607], [9.411, 2.21, 5.88], [10.693, 4.272, 10.166], [1.712, 2.213, 12.195], [7.765, 8.225, 9.181], [1.293, 8.241, 8.801], [0.182, 4.887, 7.201], [7.977, 10.443, 5.694], [0.27, 10.363, 8.586], [3.356, 0.383, 7.801], [1.206, 5.925, 10.915], [3.938, 2.668, 0.588], [10.88, 1.249, 7.609], [7.826, 11.73, 7.903], [8.993, 5.426, 0.352], [3.536, 11.49, 4.103], [8.577, 1.205, 11.539], [3.425, 7.313, 5.097], [9.427, 6.93, 5.139], [6.282, 2.21, 2.603], [7.944, 8.803, 0.544], [8.955, 9.175, 3.118], [10.18, 3.344, 0.051], [10.848, 10.668, 10.287]]}}, "run_times": ["melt and quenches on learned NEPs in LAMMPS, and an anneal on PET-MAD-S 1.6, 6 runs (100 atoms): 4,617 to 9,111 s each on 4 vCPUs (AMD EPYC).", "r²SCAN+rVV10 relaxation in VASP, 6 runs (100 atoms): 355 to 2,407 s each on 16 vCPUs (AMD EPYC, Intel Xeon).", "r²SCAN response to a field in VASP, 2 runs (100 atoms): 1,469 to 3,451 s each on 16 vCPUs (AMD EPYC).", "r²SCAN+rVV10 force constants in VASP, 2 runs (100 atoms): 577 to 925 s each on 16 vCPUs (AMD EPYC, Intel Xeon).", "r²SCAN+rVV10 elastic constants in VASP, 6 runs (100 atoms): 899 to 2,067 s each on 16 vCPUs (AMD EPYC, Intel Xeon).", "HSE06 levels in VASP, 4 runs (100 atoms): 111 to 392 s each on 16 vCPUs (AMD EPYC, Intel Xeon).", "r²SCAN optical spectrum in VASP, 4 runs (100 atoms): 552 to 869 s each on 16 vCPUs (AMD EPYC, Intel Xeon).", "r²SCAN response to a field in VASP, with no result, 2 runs: 86 to 92 s each on 16 vCPUs (AMD EPYC)."]}